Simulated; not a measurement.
{"formula": "LiCuGa2S4", "space_group": "I-4", "property": "spin–orbit splittings at the band edges", "method": {"name": "r²SCAN with spin–orbit coupling", "program": "dft", "known_error": "In our tests on 11 semiconductors with no atom heavier than tellurium, r²SCAN's split-off energies were typically 5% under the measured ones (in Carrier and Wei, arXiv:cond-mat/0403409), while its gaps are usually too narrow, and its spin splittings have had only one test against measurement (Sakano et al., arXiv:1205.3005)."}, "notes": ["The bands, and so the gap, were made self-consistent with spin–orbit coupling, with no atom moved.", "The remaining notes are on the crystal's structure and ground state.", "r²SCAN puts Cu's and Ag's filled d levels too high, so such a compound's gap is typically 0.6 to 1.1 eV too narrow, and can close."], "values": {"r²SCAN_gap_without_the_coupling_eV": 2.06, "r²SCAN_gap_with_the_coupling_eV": 2.05, "valence_top_at": "Γ", "conduction_bottom_at": "Γ", "valence_spin_splitting_meV": 0, "valence_spin_splitting_coefficient_α_eV_Å": "under 0.05", "conduction_spin_splitting_meV": 0, "conduction_spin_splitting_coefficient_α_eV_Å": "under 0.05"}, "structure": {"cell": {"a": 5.41, "c": 10.468}, "sites": [["Li", "2a", 0, 0, 0], ["Cu", "2c", 0, 0.5, 0.25], ["Ga", "2b", 0, 0, 0.5], ["Ga", "2d", 0, 0.5, 0.75], ["S", "8g", 0.2407, 0.2436, 0.6278]], "relaxed_in": "r²SCAN", "starting_structure": "a calculated one, made by putting other elements into a structure from the Materials Project or the Crystallography Open Database and relaxing it with the learned potential PET-OMat"}, "ground_state": {"method": "r²SCAN", "program": "dft", "energy_above_hull_meV_per_atom": 4, "magnetic_order": "none"}, "notes_on_the_results": {"notes": ["Without the coupling, the valence edge at Γ has three levels within 78 meV. With it, the second pair of levels there lies 72 meV lower than the first, and the third 99 meV lower. The closest fit to one threefold level has a split-off energy of 37 meV. That doesn't count as a value, since unrelated levels can fit so small an energy by chance.", "Without the coupling, the conduction edge isn't a threefold level that lies clear of the other bands, so it gets no split-off energy.", "Spins at the valence edge: the band's two branches lie within 1 meV of each other. Near Γ they have no splitting that is linear in k, or one with a coefficient under 0.05 eV Å. The fit gives about 0.015, which is too small to be resolved here.", "Spins at the conduction edge: the band's two branches lie within 1 meV of each other. Near Γ they have no splitting that is linear in k, or one with a coefficient under 0.05 eV Å. The fit gives about 0.022, which is too small to be resolved here."]}, "run_times": {"this_property": ["r²SCAN+SOC single point with band energies (8 atoms, 75 k-points, with a search for the band edges over many further k-points): 61 s on 16 vCPUs (Intel Xeon)."]}}